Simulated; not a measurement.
{"formula": "Sr3CaCoO6", "space_group": "R-3c", "property": "effective masses", "method": {"name": "r²SCAN+U without spin–orbit coupling or phonons, as the bare bands' conductivity masses, averaged over each edge's carriers at 300 K", "program": "The DFT code and BoltzTraP2 26.3.1"}, "notes": ["A carrier's mass is the harmonic mean over directions.", "The distance to the next band is the least at one k-point, among the states within 0.1 eV of the edge.", "The masses are averaged over magnetic domains.", "A density-of-states mass is that of one band with both spins which would hold as many carriers.", "The moments are held in their order, which a real crystal may have lost at 300 K. Another order, even of nearly the same energy, can halve or double a heavy mass.", "These masses can depend strongly on the U, and with the same U two codes differed by a quarter in one of our tests. Real carriers in such a crystal may hop as small polarons, which are left out.", "The remaining notes are on the crystal's structure and ground state.", "In our tests on oxides, the gap in r²SCAN with a U missed measured ones by 0.5 eV on average, and was about as often too wide as too narrow.", "r²SCAN+U can choose the wrong magnetic order, or give one to a crystal that really has none."], "caution": "Some of these results are doubtful; see the notes after them.", "structure": {"cell": {"a": 9.596, "c": 11.311}, "sites": [["Sr", "18e", 0.3661, 0, 0.25], ["Ca", "6a", 0, 0, 0.25], ["Co", "6b", 0, 0, 0], ["O", "36f", 0.0219, 0.1734, 0.3991]], "relaxed_in": "r²SCAN+U (U = 2.3 eV on Co)", "starting_structure": "a guess, made by putting other elements into another crystal's structure, and relaxing or resizing it with learned potentials"}, "values": {"electron_mass_mₑ": 5.3, "electron_masses_by_direction_mₑ": {"in the ab plane": 5.2, "along c": 5.7}, "electron_density_of_states_mass_mₑ": 5.6, "effective_density_of_conduction_states_at_300_K_per_cm3": 3.3e+20, "conduction_bottom_at": "Γ", "distance_to_the_next_conduction_band_of_its_spin_eV": 0.0, "distance_to_the_conduction_bottom_of_the_other_spin_eV": 0.08, "hole_mass_mₑ": 3.3, "hole_masses_by_direction_mₑ": {"in the ab plane": 3.2, "along c": 3.4}, "hole_density_of_states_mass_mₑ": 2.0, "effective_density_of_valence_states_at_300_K_per_cm3": 6.9e+19, "valence_top_at": "Γ", "distance_to_the_next_valence_band_of_its_spin_eV": 0.16, "distance_to_the_valence_top_of_the_other_spin_eV": 0.22}, "ground_state": {"method": "r²SCAN+U", "program": "dft", "energy_above_hull_meV_per_atom": 0, "magnetic_order": "ferromagnetic", "kind_of_order_is_decided_in_this_method": false}, "notes_on_the_results": {"notes": ["HSE06 puts a band edge in another valley, so the masses may differ from these.", "HSE06 puts the valence top in the other spin, so the holes' masses may differ from these.", "The gap of these bands, 1.77 eV, is well under HSE06's, 3.03, but HSE06 can overstate the gaps of such compounds, so either may be the nearer.", "The remaining notes are on the crystal's structure and ground state.", "The magnetic order is undecided, since the lowest states are too close to rank with confidence.", "The gap depends on the order: in r²SCAN+U and on the same k-points, another state, with opposed spins and no net moment, has a gap that is 0.11 eV wider."], "on_the_method": {"known_error": "We have no test on magnets or on bands as narrow as its electrons' and holes', whose masses depend strongly on the functional and the U, and whose real carriers often hop as small polarons."}}, "run_times": {"this_property": ["r²SCAN+U single point with band energies, 5 runs (22 atoms, 128 k-points, spin-polarised): from 41 s (bands at 55 k-points) to 78 s (bands at 320 k-points) on 16 vCPUs (AMD EPYC), summing to 4.8 min.", "BoltzTraP2, band interpolation and Boltzmann transport (22 atoms, 19 bands, 512 irreducible k-points): 11 s on 4 vCPUs (AMD EPYC).", "Together these used 78 vCPU-minutes."]}}